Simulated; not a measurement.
{"formula": "CuZrF6·4H2O", "space_group": "P2_1/c", "property": "vacancy", "of": {"defect": "O vacancy", "site": ["O", "4e", 0.2491, 0.6214, 0.4302], "charge": 0}, "method": {"name": "r²SCAN+rVV10 supercell, relaxed in a fixed cell", "program": "dft", "known_error": "In 25 pure metals the vacancy's energy was 0.3 eV from the measured one on average and up to 1.1 eV off, and O's in twelve oxides 0.8 eV and up to 1.9; no alloy or metallic compound was checked, and of magnetic compounds only two oxides, whose O vacancies were 0.3 and 0.9 eV too high."}, "notes": ["It is in a ferromagnetic supercell of 120 atoms that repeats every 10.3 Å.", "In the compound the chemical potential of O is at most its element's, and wherever it is lower, the vacancy costs less by as much.", "Only the neutral defect was calculated, though in a crystal with a gap a charged one may cost less.", "An element's sites are numbered in the order in which the structure lists them.", "The remaining notes are on the crystal's structure and ground state.", "Without a U, the gap in r²SCAN+rVV10 of a compound with moments on an open d shell can be several times too narrow.", "r²SCAN+rVV10 can choose the wrong magnetic order, or give one to a crystal that really has none."], "caution": "The crystal's structure or ground state is in some doubt; see the notes after the results.", "values": {"formation_energy_with_its_atom_put_in_its_element_eV": 3.69, "the_same_with_no_atom_moved_eV": 6.9, "element_as": "O₂ molecules", "change_of_net_moment_muB": 0.0}, "structure": {"cell": {"a": 5.457, "b": 9.867, "c": 7.473, "beta": 104.26}, "sites": [["Cu", "2a", 0, 0, 0], ["Zr", "2d", 0.5, 0, 0.5], ["O", "4e", 0.1179, 0.1596, 0.8887], ["O", "4e", 0.2491, 0.6214, 0.4302], ["H", "4e", 0.2139, 0.22, 0.9843], ["H", "4e", 0.2214, 0.1485, 0.7995], ["H", "4e", 0.2252, 0.6322, 0.2968], ["H", "4e", 0.238, 0.7125, 0.4796], ["F", "4e", 0.2574, 0.0617, 0.2704], ["F", "4e", 0.2375, 0.6245, 0.0626], ["F", "4e", 0.3825, 0.1553, 0.6363]], "relaxed_in": "r²SCAN+rVV10", "starting_structure": "a calculated one from the Materials Project"}, "ground_state": {"method": "r²SCAN+rVV10", "program": "dft", "energy_above_hull_meV_per_atom": 8, "magnetic_order": "ferromagnetic", "kind_of_order_is_decided_in_this_method": false}, "notes_on_the_results": {"notes": ["Of the sites that DFT relaxed, the cheapest is O2.", "Relaxing moves the nearest atoms: 2 H by 0.44 to 0.55 Å inwards. That counts only the distance from the site, and the whole move is up to 1.26 Å. The distances that shorten by 0.4 Å or more, to under 3.6 Å, are 1 H–H from 1.57 to 0.75 Å, 1 H–O from 3.76 to 2.86 Å, 1 F–H from 3.45 to 2.67 Å, 2 H–O from 3.40 to 2.96 Å, 1 H–O from 4.27 to 3.10 Å, 1 F–H from 3.98 to 3.05 Å and 6 more, which may include new bonds.", "The crystal's gap in r²SCAN+rVV10 is 1.66 eV, and the vacancy leaves 1.0 empty states in it, about 1.0 eV above the valence band. Its filled levels lie in the valence band or near it, so any electrons that it frees lie that low, which doesn't rule out a deep donor.", "A learned potential (PET-OMat) gave DFT its first guesses. It also pushed the atoms around this vacancy to look for other minima, and the lowest that it reached in that way led DFT to the same energy as another starting structure. DFT also started from the undistorted crystal, and that gave the form that counts. Also relaxed: O1, 0.05 eV higher (its largest move is H's 0.63 Å and its shortest new contact is H–H at 0.75 Å); O2 from its first guess, 0.08 eV higher (its largest move is H's 1.34 Å and its shortest new contact is H–H at 0.75 Å).", "The remaining notes are on the crystal's structure and ground state.", "The magnetic order is undecided, since the lowest states are too close to rank with confidence.", "The gap depends on the order: in r²SCAN+rVV10 and on the same k-points, another state, with opposed spins and no net moment, has a gap that is 0.08 eV wider."]}, "run_times": {"this_property": ["The learned potential PET-OMat, relaxations of a supercell with a vacancy (119 atoms, 2 defect positions): 7.3 min on 16 vCPUs (AMD EPYC).", "r²SCAN+rVV10 relaxation in a fixed cell, 7 runs (8 k-points, spin-polarised): from 80 s (120 atoms, 5 steps) to 4.5 min (119 atoms, 17 steps) on 16 vCPUs, summing to 15 min.", "r²SCAN+rVV10 single point, 8 runs (spin-polarised): from 10 s (40 atoms, 24 k-points) to 91 s (119 atoms, 18 k-points) on 16 vCPUs (AMD EPYC), summing to 7.4 min.", "Together these used 8.0 vCPU-hours.", "Its runs, timed or not, include those on the perfect crystal, but not any shared ones behind its element's energy."]}}